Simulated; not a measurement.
{"formula": "Ti2Ni2Sb", "space_group": "P4/mbm", "property": "plasma frequency and Fermi velocity", "method": {"name": "r²SCAN", "program": "The DFT code and BoltzTraP2 26.3.1", "known_error": "In our tests on 28 metals, its plasma frequencies missed the measured ones by 13% in the median and were mostly too high, most of all in the magnets Fe and FeSn, at 1.7 and 2.6 times the measured."}, "notes": ["BoltzTraP2 interpolated the bands from 345 irreducible k-points. The sums over the Fermi surface are at 300 K, without spin–orbit coupling. The plasma frequency is Drude's, unscreened. All electrons are taken to have one mean free path λ, which isn't calculated. Correlations that make electrons heavier are left out."], "values": {"plasma_frequency_eV": 2.85, "rms_fermi_velocity_1e5_m_per_s": 3.22, "resistivity_times_mean_free_path_1e-16_ohm_m2": 20.8, "lowest_plasma_frequency_eV": 2.06, "highest_plasma_frequency_eV": 3.98, "resistivity_times_mean_free_path_along_best_axis_1e-16_ohm_m2": 11.4, "resistivity_times_mean_free_path_along_worst_axis_1e-16_ohm_m2": 35.4}, "structure": {"cell": {"a": 6.604, "c": 3.411}, "sites": [["Ti", "4g", 0.1649, 0.6649, 0], ["Ni", "4h", 0.3731, 0.8731, 0.5], ["Sb", "2b", 0, 0, 0.5]], "relaxed_in": "r²SCAN", "starting_structure": "a calculated one from the Alexandria database"}, "ground_state": {"method": "r²SCAN", "program": "dft", "energy_above_hull_meV_per_atom": 102, "magnetic_order": "none"}, "notes_on_the_results": {"notes": ["The plasma frequency is 2.06 eV in the ab plane and 3.98 along c, with a root mean square of 2.85. On their own k-mesh, these sums have 0.45 states per eV and atom at the Fermi level.", "The resistivity times λ is 35.4 × 10⁻¹⁶ Ω m² in the ab plane and 11.4 along c, with a harmonic mean of 20.8."]}, "run_times": {"this_property": ["r²SCAN single point with band energies (10 atoms, 300 k-points, bands at 60 k-points): 24 s on 4 vCPUs (Intel Xeon).", "r²SCAN single point with band energies, 4 runs (10 atoms, 300 k-points): from 7 s (bands at 345 k-points) to 17 s (bands at 320 k-points) on 16 vCPUs, summing to 50 s.", "BoltzTraP2, band interpolation and Boltzmann transport, 3 runs (10 atoms, 7 bands): from 4 s (140 irreducible k-points) to 6 s (345 irreducible k-points) on 4 vCPUs (AMD EPYC), summing to 15 s.", "Together these used 16 vCPU-minutes."]}}